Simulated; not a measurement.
{"film": "amorphous In–Sn oxide (In:Sn = 5:1)", "defect": "one added H", "series": "Added H atoms in amorphous In–Sn oxide (In:Sn = 5:1), from site to site", "method": "Plane-wave PAW DFT in our DFT code, at the one k-point (¼, ¼, ¼) and at the film's own fixed lattice. r²SCAN found the structures, with the middle of a smooth cutoff at 330 eV in the searches and then at 540 eV. HSE06, DD-PBE0 and HISS are single points at those structures, at 510 eV. DD-PBE0 has 1/ε∞ = 0.242 of exact exchange, by the film's calculated ε∞, and HISS is a double range-separated hybrid. An even number of electrons was relaxed without spin, and then tested for a lower magnetic state in r²SCAN, but in the hybrids only at saddles with a narrow gap. \"HSE06, relaxed\" is no single point, but has each structure converged again in HSE06. At each charge DFT relaxed starting structures about the site, and for a full shell that stayed there a learned potential proposed more. The lowest form at the site was taken, which needn't be the lowest in the cell. Where hops were searched, it then settled, step by step, into any lower minimum that it reaches with its electrons kept, either over less than 0.2 eV or, if that minimum is no hop away, by a way no higher than its lowest hop. Values are for the settled form unless they say otherwise. H was searched throughout one sphere, of radius 3.5 Å about an O, so its forms lie at different places. At +1 it's a hydroxyl. At −1 it was searched as H⁻ on metal, and separately as a hydroxyl beside two electrons that metals trap within 4.2 Å of the H, and a level takes the lower of those in each method unless it says otherwise. That second search mostly began by drawing two metals together as the O between them made way, or by making room for a lone pair on any Sn, Sb or Ge. It had no learned potential, hops or settling, so how fast its form arises is unknown, and charge 0 wasn't started from it. A formation energy has the Fermi level at the conduction edge, counts O from ½O₂ and H from ½H₂ at rest, and has Kumagai and Oba's correction for a charge's images. A level (q/q′) is the Fermi level at which those charges tie. Levels are counted from the same method's conduction edge in the perfect cell, with its atoms at rest, so a negative one is in the gap and a positive one in the band. That edge is at Γ, from a 2×2×2 mesh. Electrons that spread over more than a quarter of the atoms are the band's, and give no value. Atoms' shares and charges, lengths and harmonic wavenumbers are r²SCAN's. A free energy adds the ideal gas and three modes for each atom that comes or goes, and no other change in the film's vibrations or edges. To see whether the glass itself had relaxed, each full shell's form was undone, with any missing O put back in the best of up to 25 holes. A form one hop away wasn't, and may include such a gain. It's the end of one of the lowest few hops, and others may end lower. A metal counts as bonded to O and to H within 2.65 and 2.45 Å for In and 2.6 and 2.35 Å for Sn. A bond to O is broken or made if it passes that by 0.15 Å on both sides. Coordinates are in Å from the O, the vacant site, the H or the middle of two H.", "film's_making": "The film is modelled by 6 cubic and periodic cells of 155 atoms, with no surface and no hydrogen of their own. They're fully oxidised (In at +3, Sn at +4), so no cation dopes them, and they have no carriers. A learned potential cooled each from a melt, at 30 K/ps from 1,900 to 700 K, at no pressure. Its cations began mixed at random, and cells so small can't show whether they would separate. 3 more of this film's cells were dropped for beginning to crystallise. r²SCAN relaxed the cells to zero pressure, though a cube keeps a shear stress, mostly of 1 to 2 GPa, and aged them: it put a vacancy (neutral, and +2) or a proton at each O, or a hydride beside each metal atom, relaxed, undid that and relaxed again, and kept forms that were over 0.04 eV lower with no O–O or metal–metal bond. A wider search can still find lower ones. A sputtered or ALD film isn't made so, and its structure may differ.", "known_errors": "A random sample of defects was repeated, across some tens of amorphous oxides of In or Sn with various other cations. At the same structures, 34 r²SCAN levels differed in VASP by 0.03 eV, and 70 formation energies by 0.05 (root mean squares; 2 and 4% of the gap). From each method's conduction edge, 136 levels lay on average 0.53 eV higher in r²SCAN than in the RPA with G₀W₀'s edge, and 0.38 higher in HSE06 (20 and 14% of G₀W₀'s gap). DD-PBE0's and HISS's differed from the RPA's by 2 and 4% of it (root mean squares), though their gaps are 19 and 23% wider. None of those was a one-electron level, or that of a hydroxyl's own search. At 16 sites in ten oxides with other cations than In, Ga and Zn, about 50% more starts were added to r²SCAN's search for a hydroxyl at −1. Fourteen kept their energy within 0.05 eV. One came out 0.09 eV higher, and one 0.74 lower, which lowers its level by about a third of r²SCAN's gap. The following tests are of the same methods in amorphous In–Ga–Zn oxides. At 34 sites r²SCAN's search was repeated with twice the effort and another seed. Of their 60 forms, 49 kept their energy within 0.05 eV. Seven came out lower, by up to 0.4 eV (about 30% of r²SCAN's gap), and four higher, by up to 0.75. Forms in five compositions were relaxed again in cells eight times as large, in r²SCAN at the lower cutoff and with no new search. Some bare vacancies then gave their electrons to the band, and fell by 0.4 to 1.5 eV (30% of r²SCAN's gap or more), so the small cell can hold forms that a film wouldn't. They were all three neutral ones whose filled level lay within 0.3 eV of the conduction edge, three of 13 from there to 0.7, and seven of nine at +1 within 0.6, but none of 13 deeper forms. With electrons kept at the defect, 39 levels moved by 0.05 eV (root mean square; 4% of that gap), and 81 formation energies by 0.06, but 20 others, in which more than five atoms move over 0.5 Å, by 0.18 (15%). Those tests were made before the hydroxyl was searched at −1. With about twice the starts its energy stayed within 0.05 eV at 17 of 24 sites, fell at six, by up to 0.3 eV (about 25% of r²SCAN's gap), and rose at one, by 0.4. A site then also starts from the whole cell's other minima, which lowered about one in eight, by a median of 0.3 eV and up to 1.2. Others may be missed by as much. In cells eight times as large, 20 forms with two electrons trapped beside one H were relaxed again too. Five of the nine whose filled level lay over r²SCAN's conduction edge or within 0.3 eV of it gave them to the band, but none of 11 deeper ones. With their electrons kept, their levels moved by 0.05 eV (root mean square; 3% of r²SCAN's gap). With the hydroxyl, 13 r²SCAN levels differed in VASP by 0.02 eV (2% of the gap), and 11 lay on average 0.57 eV over the RPA's, HSE06's 0.36 over, DD-PBE0's 0.04 under and HISS's 0.06 over (19, 12, 1 and 2% of G₀W₀'s gap). The correction for images puts its whole charge at the H, which by a model of two point charges lowers its level by about 0.02 eV.", "lab_check": "Nothing that this method gives for defects in this film has been checked against measurements. Against six measured amorphous oxides with Sn or Mg, HSE06's gaps were on average 31% too narrow, and HISS's and DD-PBE0's 12 and 15% off (root mean squares). What follows is of the same method in oxides of In, Ga and Zn alone. We found no measured thermodynamic level or formation energy of this defect in an amorphous film, so those and their trends with composition are unchecked. r²SCAN and HSE06 make H a shallow donor in crystalline ZnO, In₂O₃ and β-Ga₂O₃, as H or muonium is observed to be, while DD-PBE0 and HISS put its (+1/−1) level 0.3 eV under β-Ga₂O₃'s conduction edge. In dense amorphous InGaZnO₄ each method makes the lowest H⁺ stabler than the lowest H⁻ up to the conduction edge, in all eight cells, and in HSE06 no neutral atom was stable at any of 58 sites, as measured carriers and muons imply. A hydroxyl beside two trapped electrons, which was searched after that check, is stabler than the cell's lowest H⁺ at the edge in one of them in DD-PBE0 and HISS, and in none in r²SCAN or HSE06. With no bar set, H⁻'s filled level there (at the 50 or so sites where it stood out from the valence band) was on average 27% shallower in HSE06 than a measured state that grows with H but may be OH's, and 3 to 6% deeper in HISS and DD-PBE0. Five of hydrogen's harmonic wavenumbers in crystalline ZnO and In₂O₃ were 5.3% from measured ones in r²SCAN (root mean square, with the stretches' anharmonicity taken out), which just misses our bar of 5%. HSE06's gap of amorphous InGaZnO₄ is 21% under measured ones, and DD-PBE0's and HISS's are 8 to 9% over.", "cell": {"atoms": "In50 Sn10 O95", "side_Å": 12.66, "film's_density_g/cm³": 6.92}, "site": "cell 5, site 115, an O that was chosen at random, apart from its cell's others", "cell's_gap_eV": {"r²SCAN": 1.1, "HSE06": 2.04, "DD-PBE0": 2.65, "HISS": 2.99, "HSE06, relaxed": 2.08}, "calculated_static_permittivity_in_the_correction": 17.0, "charges": [{"charge": "+1", "starting_structures": "58, of which 10 went to another place or bonding", "hydrogen_is": "a hydroxyl", "hydrogen": [{"nearest_O_Å": 0.971, "next_O_Å": 2.47, "between_those_O_Å": 3.29, "nearest_O's_metals": "In at 2.20 Å (6 O), In at 2.21 Å (5 O), In at 2.31 Å (6 O)", "Bader_charge_e": 0.59}], "from_the_chosen_site_Å": 2.54, "film's_change": {"furthest_move": "In by 0.25 Å"}, "atoms_within_3.5_Å_xyz": "H 0.00 0.00 0.00; O 0.36 0.81 -0.39; O -2.02 -0.89 1.10; O -1.42 -0.49 -2.07; O 1.82 -1.76 -0.44; In -1.32 2.21 -0.17; O -0.90 1.55 1.96; In 0.37 0.46 -2.67; In 2.01 1.79 0.70; In 1.66 -1.82 1.68; O 2.21 0.48 2.32; O 0.14 -1.31 3.04; O -1.17 2.17 -2.38", "H's_wavenumbers_cm⁻¹": [3671, 875, 750], "formation_energy_eV": {"r²SCAN": -1.5, "HSE06": -1.42, "DD-PBE0": -1.14, "HISS": -1.12, "HSE06, relaxed": -1.37}, "of_which_the_images'_correction_in_r²SCAN_eV": 0.09, "to_add_for_a_free_energy_eV": {"for its H, against 0.05 bar of H₂": {"100 °C": 0.44, "250 °C": 0.57}}}, {"charge": "0", "searched_without": "any start from the hydroxyl beside trapped electrons, which with one electron may be a form too, and the lowest", "starting_structures": "2, of which 2 gave electrons to the conduction band", "no_form": "r²SCAN found none here, and the hybrids weren't tried."}, {"charge": "−1", "searched_as": "H⁻ on metal", "starting_structures": "45, of which 5 went to another place or bonding and 21 gave electrons to the conduction band", "hydrogen_is": "H on metal", "hydrogen": [{"nearest_O_Å": 2.336, "its_metals": "In at 1.82 Å (5 O), In at 2.08 Å (6 O)", "Bader_charge_e": -0.43}], "from_the_chosen_site_Å": 4.67, "film's_change": {"furthest_move": "O by 0.32 Å"}, "atoms_within_3.5_Å_xyz": "H 0.00 0.00 0.00; In 1.82 -0.14 0.03; In -0.62 -0.58 1.90; O -2.05 -1.04 0.44; O -0.74 1.83 1.27; O 1.09 -1.89 1.26; In -0.79 2.35 -0.74; O 1.22 2.04 -1.04; O 1.66 -0.57 -2.01; In -1.65 -1.78 -1.45; O -1.35 -0.20 -2.76; O 2.60 1.25 1.39; O 0.88 0.32 3.20", "H's_wavenumbers_cm⁻¹": [1496, 908, 675], "highest_filled_Kohn–Sham_level_with_over_8%_on_H,_where_near_or_over_the_valence_edge_eV": {"r²SCAN": -0.35, "HSE06": -1.05, "DD-PBE0": -1.65, "HISS": -1.77, "HSE06, relaxed": -1.17}, "formation_energy_eV": {"r²SCAN": 2.17, "HSE06": 2.03, "DD-PBE0": 1.76, "HISS": 1.62, "HSE06, relaxed": 1.99}, "of_which_the_images'_correction_in_r²SCAN_eV": 0.08, "to_add_for_a_free_energy_eV": {"for its H, against 0.05 bar of H₂": {"100 °C": 0.31}}}, {"charge": "−1", "searched_as": "a hydroxyl beside two trapped electrons", "starting_structures": "118, of which 93 gave electrons to the conduction band and 3 went to another place or bonding", "hydrogen_is": "a hydroxyl", "hydrogen": [{"nearest_O_Å": 1.0, "next_O_Å": 1.66, "between_those_O_Å": 2.58, "nearest_O's_metals": "Sn at 2.16 Å (6 O), In at 2.24 Å (6 O), Sn at 2.27 Å (6 O)", "Bader_charge_e": 0.63}], "trapped_electrons": {"of_the_highest_filled_level": "Sn with 4 O has 21% (and gains 0.78 e), In with 4 O has 11% (and gains 0.35 e)", "closest_of_those_metals": "Sn–In at 2.95 Å, against 3.69 in the perfect film"}, "from_the_chosen_site_Å": 3.28, "film's_change": {"furthest_move": "O by 1.70 Å", "move_over_0.5_Å": "5 O and 1 Sn", "bonds_broken": "4 In–O and 1 Sn–O", "bonds_made": "2 In–O and 2 Sn–O"}, "atoms_within_3.5_Å_xyz": "H 0.00 0.00 0.00; O 0.58 -0.02 0.81; O -1.32 0.54 -0.84; O -0.70 -2.24 -0.92; O 1.25 1.99 -1.16; In -0.75 -1.03 2.29; Sn 0.17 2.01 1.74; Sn -0.21 1.31 -2.39; Sn 2.30 -1.33 0.97; O 1.22 -0.18 -2.57; O -1.64 0.99 2.15; In -2.53 -1.14 -1.17; O -0.91 2.86 0.26; O 0.74 -2.56 1.65; Sn -2.63 1.70 0.44; In 0.91 -2.28 -2.26; O 2.35 -2.34 -0.73; O 0.64 0.76 3.33", "H's_wavenumbers_cm⁻¹": [3047, 1006, 979], "trapped_electrons'_Kohn–Sham_level_eV": {"r²SCAN": -0.15, "HSE06": -0.66, "DD-PBE0": -1.26, "HISS": -1.21, "HSE06, relaxed": -0.8}, "formation_energy_eV": {"r²SCAN": 1.99, "HSE06": 1.68, "DD-PBE0": 1.42, "HISS": 1.34, "HSE06, relaxed": 1.61}, "of_which_the_images'_correction_in_r²SCAN_eV": 0.05, "relaxed_at_+1,_in_r²SCAN_at_the_lower_cutoff": {"over_the_form_given_at_+1_eV": 0.82, "film's_furthest_atom_from_its_first_place_Å": 0.3}}], "level_(+1/−1)_from_the_conduction_edge_eV": {"r²SCAN": 1.74, "HSE06": 1.55, "DD-PBE0": 1.28, "HISS": 1.23, "HSE06, relaxed": 1.49}, "that_level_with_each_form_at_−1_eV": {"searched as H⁻ on metal": {"r²SCAN": 1.83, "HSE06": 1.73, "DD-PBE0": 1.45, "HISS": 1.37, "HSE06, relaxed": 1.68}, "searched as a hydroxyl beside two trapped electrons": {"r²SCAN": 1.74, "HSE06": 1.55, "DD-PBE0": 1.28, "HISS": 1.23, "HSE06, relaxed": 1.49}}, "stable_charge_at_the_conduction_edge,_before_any_hop": {"r²SCAN": "+1", "HSE06": "+1", "DD-PBE0": "+1", "HISS": "+1", "HSE06, relaxed": "+1"}, "those_methods_agree_on_it": true, "notes": ["In the first form at −1, it settled outside the places or the bonding that were searched, and the values are for where it went.", "In the second form at −1, in r²SCAN, the highest filled level lies over the conduction edge or within 0.3 eV of it, so in a larger cell the band may take its electrons."], "note_on_the_runs": "A run of rough relaxations has up to four, with the time of all and the steps of the longest.", "run_times": ["rough r²SCAN relaxations of a search, in our DFT code, 65 runs (155 to 156 atoms): 69 to 2,916 s each on 4 vCPUs (AMD EPYC, Intel Xeon).", "relaxations with a learned potential, and not DFT, 2 runs (156 atoms): 7 s each on one shared H100.", "r²SCAN relaxation and single point, in our DFT code, 4 runs (155 to 156 atoms): 288 to 416 s each on 8 vCPUs (Intel Xeon).", "single points in HSE06, DD-PBE0, HISS, with the search for lower states, in our DFT code, 4 runs (155 to 156 atoms): 37 to 53 s each on one H100.", "HSE06 relaxation and single point, in our DFT code, 4 runs (155 to 156 atoms): 22 to 28 s each on one H100.", "r²SCAN force constants by finite differences, in our DFT code, 3 runs (156 atoms): 326 to 682 s each on 8 vCPUs (Intel Xeon).", "the molecule H₂ in each method, in our DFT code (2 atoms): 97 s on 8 vCPUs (AMD EPYC).", "single points in r²SCAN, HSE06, DD-PBE0, HISS, with the search for lower states, in our DFT code (155 atoms): 112 s on one H100.", "single points in HSE06, with the search for lower states, in our DFT code (155 atoms): 33 s on one H100."]}